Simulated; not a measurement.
{"material": "amorphous SiO₂/largely crystalline HfO₂ with an oxide layer of C, at 10.9×10¹⁴ cations/cm²", "family": "thinner and thicker dipole layers between amorphous silica and largely crystalline hafnia", "design": {"dopant": "C", "codopant": null, "share": 50, "cations": 12}, "added_cations_1e14_per_cm2": {"C": 10.88}, "method": "Learned potentials made this structure. NEP89 quenched the two films, and PET-MAD relaxed them, and then, with every mass set to 25 u, melted the middle of the stack at 5000 K, held it at 3200 K for 4.5 ps, cooled it to 1400 K in 9 ps and then to 100 K, and relaxed it. r²SCAN at 500 eV (PAW, Γ point, dipole correction) then relaxed it for up to 12 steps, towards 0.12 eV/Å. Atoms tagged 0 stayed where the potentials put them, and those tagged 2 moved as one body. The undoped stacks' and crystalline oxides' values were calculated beforehand in the DFT code, with the same PAW files. A threshold shift is the vacuum step of a blank, which is the same stack with a layer of HfO₂, less this stack's. In trials with C alone, at eight cations a cell, no chain of bonds joined the silica to the hafnia in 12 of 16 cells. The shift of such a cell is that of two separate faces with the oxide between them, and not of a bonded gate stack. About half of the carbon was free CO₂. The blank's layer has as many cations as this one. What HSE06 adds to the blank is taken from a blank with eight. No cell was tested for whether bonds still join the silica to the hafnia.", "check_against_measurements": "At this dose the method failed its check. With La, Al and Y, mean shifts from the blank were 0.37 V off, where predicting no shift gives 0.29, though the three came out in the measured order. From the stack with no layer, which wasn't the check's zero, they were 0.20 V off. The measured values were interpolated or scaled from other doses, and the other elements and quantities are unchecked at this one. No measured shift was compared for C.", "limits": "There is no silicon channel, gate metal or fixed charge, and the layer was put at the interface by hand. The potentials have no explicit long-range electrostatics. PET-MAD's energies favour large dipoles more than r²SCAN's do, so it probably exaggerates differences between layers. The slab's free faces can set its gap. The melt's height is fixed by an assumed volume for each oxide, which the added thickness mostly repeats.", "note": "This is one small glass. Its step scatters from glass to glass by 0.6 to 1.2 V, depending on the layer, so only the mean of many is a prediction. A state's shares are as the DFT code divides it among the atoms, and another division would give other shares.", "zero_of_the_shifts": "The blank only adds HfO₂ to HfO₂, which should shift nothing, yet its vacuum step lies 0.41 ± 0.05 V from that of the stack with no layer, for an unknown cause. So the zero of these shifts is unsure by about that much, and those from the blank were mostly more negative than the measured ones.", "r2SCAN": {"vacuum_step_hafnia_less_silica_eV": -1.124, "slab_gap_eV": 4.066, "highest_filled_state_shares": {"Si": 0.0, "O": 0.96, "Hf": 0.04, "C": 0.01}, "lowest_empty_state_shares": {"Si": 0.0, "O": 0.63, "Hf": 0.22, "C": 0.15}, "threshold_shift_V": -0.305, "largest_force_left_eV_per_angstrom": 0.394, "dopants": {"C": {"effective_coordination_number": 2.13, "oxygen_bond_angstrom": 1.192, "share_of_its_oxygens_on_Si": 0.0, "share_of_its_oxygens_on_Hf": 0.37}}, "Si_O_Si_bridges": 48, "oxygens_on_one_Si": 0, "O_O_bonds": 1}, "structure_from_the_learned_potentials": {"cell_angstrom": [10.5, 10.5, 32.0], "elements": "Si Si O O O Si O Si Si O O Si O O Si O O O O O O Si O O Si Si Si Si O O O Si O O O O Si O Si O O O O O Si O O O Si O O Si O Si O O Si O O O Si O Si O O O O O Si O Si O O O O Hf O Hf O Hf O O Hf O Hf Hf O O Hf O O O Hf O Hf O Hf O O O Hf O Hf O Hf Hf O Hf O O O O O O O O O O O O Hf O O O O Hf Hf O O Hf O O O Hf Hf Hf O Hf O O Hf O O O C O C C C O O O O C C O O O O O O C O O O O O O O O C C O C C O O C O O", "tags": "011011000100011110110110101111011001110111111100100100111010000011000100212111112222122221121212211111221112212111212121221212121222212221112211111111111111111111111111111111111111", "positions_angstrom": [[5.265, 9.789, 6.111], [7.581, 5.748, 9.133], [1.27, 6.346, 13.452], [4.364, 3.748, 6.516], [8.7, 5.312, 10.245], [1.324, 4.936, 12.613], [2.082, 4.79, 7.167], [4.171, 7.804, 8.124], [0.012, 1.104, 6.838], [4.054, 9.895, 11.678], [4.382, 6.175, 7.844], [0.307, 8.926, 5.846], [2.952, 1.602, 7.321], [10.087, 1.366, 13.205], [9.119, 8.45, 11.227], [8.147, 3.256, 13.04], [6.882, 5.48, 12.248], [5.263, 8.869, 7.489], [9.826, 3.042, 11.029], [9.464, 9.977, 11.631], [6.665, 4.502, 8.637], [3.919, 8.321, 11.284], [1.774, 2.924, 9.072], [0.81, 10.486, 5.95], [0.184, 0.001, 12.555], [8.231, 9.89, 6.083], [1.092, 7.762, 12.668], [6.568, 6.908, 11.558], [2.858, 4.416, 12.537], [1.511, 0.414, 11.753], [0.596, 0.721, 8.336], [6.851, 3.85, 12.251], [6.98, 2.56, 16.776], [3.448, 6.298, 5.475], [4.139, 8.991, 5.185], [7.716, 8.004, 11.89], [3.04, 0.591, 11.299], [6.831, 3.103, 10.777], [2.056, 1.378, 8.654], [2.462, 7.904, 11.826], [9.184, 8.326, 9.642], [0.702, 9.179, 13.436], [6.57, 6.732, 9.94], [5.382, 3.518, 12.88], [10.084, 4.464, 10.246], [3.576, 1.98, 11.862], [1.498, 8.148, 5.055], [10.365, 4.466, 8.643], [9.694, 2.857, 12.66], [6.758, 9.815, 5.425], [2.825, 8.132, 7.266], [5.8, 3.473, 9.561], [8.307, 6.558, 7.936], [2.994, 7.885, 5.658], [3.977, 8.086, 9.687], [2.956, 0.566, 9.683], [4.052, 3.517, 11.93], [8.932, 0.849, 6.475], [10.31, 7.506, 11.735], [9.318, 9.075, 5.157], [3.603, 5.219, 6.736], [0.397, 2.699, 6.728], [4.455, 2.186, 7.123], [5.073, 0.924, 6.286], [4.495, 4.017, 10.415], [0.811, 5.139, 11.069], [5.297, 2.321, 8.522], [10.45, 8.149, 7.265], [1.056, 3.74, 7.836], [5.118, 7.49, 11.983], [9.045, 8.014, 8.094], [8.076, 9.159, 7.516], [2.122, 5.71, 26.885], [1.531, 8.539, 19.169], [9.118, 5.71, 26.881], [1.972, 8.779, 21.44], [2.749, 3.819, 19.121], [3.965, 6.05, 22.884], [2.115, 6.502, 18.308], [0.354, 0.798, 22.826], [9.111, 2.901, 26.941], [2.117, 0.46, 26.891], [0.369, 1.752, 26.519], [0.373, 0.498, 24.935], [3.879, 5.631, 19.071], [9.124, 9.589, 25.421], [9.123, 0.461, 26.893], [0.368, 3.224, 25.133], [3.87, 7.0, 26.517], [0.304, 7.49, 21.304], [8.939, 7.189, 22.896], [5.62, 8.15, 26.944], [9.132, 8.741, 21.527], [5.615, 0.46, 26.877], [9.134, 3.403, 21.643], [7.378, 0.493, 24.935], [2.121, 4.338, 25.414], [9.155, 4.639, 23.269], [5.802, 0.884, 19.432], [2.207, 4.602, 23.257], [7.301, 0.7, 22.721], [5.642, 9.957, 23.346], [9.115, 4.335, 25.415], [7.356, 5.746, 24.935], [0.352, 6.118, 22.759], [3.931, 0.444, 22.806], [2.271, 1.844, 22.874], [5.613, 4.34, 25.418], [2.122, 2.902, 26.942], [3.55, 9.954, 21.173], [2.12, 8.152, 26.943], [5.402, 1.862, 22.601], [2.309, 7.162, 22.738], [0.302, 10.009, 21.28], [7.374, 8.47, 25.132], [4.038, 4.976, 21.131], [5.615, 5.708, 26.896], [9.173, 9.862, 23.294], [3.858, 0.491, 24.93], [7.41, 5.608, 18.82], [5.621, 9.581, 25.414], [5.612, 2.9, 26.942], [9.317, 5.644, 19.641], [3.871, 8.466, 25.124], [3.628, 2.366, 20.54], [3.865, 1.751, 26.511], [5.79, 3.449, 21.471], [3.867, 3.214, 25.116], [5.586, 4.518, 23.258], [7.369, 6.999, 26.519], [0.373, 8.47, 25.122], [0.374, 5.747, 24.93], [7.362, 3.22, 25.122], [1.992, 3.388, 21.647], [0.373, 7.004, 26.513], [2.122, 9.588, 25.416], [3.874, 5.743, 24.933], [7.276, 6.071, 22.888], [7.437, 2.299, 21.238], [3.214, 0.398, 18.125], [7.366, 1.754, 26.513], [9.125, 8.15, 26.945], [9.444, 2.833, 18.95], [0.446, 4.696, 21.382], [8.277, 6.286, 19.64], [0.364, 9.74, 16.349], [0.818, 4.952, 16.145], [2.191, 7.502, 19.097], [3.406, 9.877, 17.614], [4.341, 2.151, 15.54], [0.826, 2.236, 17.734], [6.038, 6.196, 18.562], [7.936, 7.329, 20.272], [8.704, 10.22, 18.118], [1.219, 10.293, 15.801], [7.606, 9.979, 21.254], [1.915, 4.707, 15.862], [4.477, 5.908, 17.126], [2.098, 0.34, 15.277], [5.739, 9.097, 19.085], [9.099, 1.908, 23.038], [5.766, 5.983, 17.134], [6.609, 5.917, 16.316], [4.948, 3.575, 19.216], [7.352, 4.76, 21.384], [3.604, 8.862, 17.092], [0.359, 2.256, 21.288], [10.221, 5.178, 16.446], [5.619, 0.245, 15.213], [9.093, 2.337, 15.852], [5.779, 10.234, 19.299], [3.78, 3.166, 19.564], [2.03, 9.815, 23.281], [4.982, 1.204, 15.368], [8.033, 2.457, 16.307], [9.135, 9.526, 18.894], [0.284, 3.89, 13.308], [10.392, 2.539, 18.34], [5.609, 7.096, 22.678], [3.176, 7.344, 20.033]]}, "structure_after_r2SCAN": {"cell_angstrom": [10.5, 10.5, 32.0], "elements": "Si Si O O O Si O Si Si O O Si O O Si O O O O O O Si O O Si Si Si Si O O O Si O O O O Si O Si O O O O O Si O O O Si O O Si O Si O O Si O O O Si O Si O O O O O Si O Si O O O O Hf O Hf O Hf O O Hf O Hf Hf O O Hf O O O Hf O Hf O Hf O O O Hf O Hf O Hf Hf O Hf O O O O O O O O O O O O Hf O O O O Hf Hf O O Hf O O O Hf Hf Hf O Hf O O Hf O O O C O C C C O O O O C C O O O O O O C O O O O O O O O C C O C C O O C O O", "tags": "011011000100011110110110101111011001110111111100100100111010000011000100212111112222122221121212211111221112212111212121221212121222212221112211111111111111111111111111111111111111", "positions_angstrom": [[5.265, 9.789, 6.111], [7.577, 5.75, 9.131], [1.287, 6.33, 13.461], [4.364, 3.748, 6.516], [8.69, 5.312, 10.246], [1.33, 4.927, 12.609], [2.082, 4.79, 7.167], [4.171, 7.804, 8.124], [0.012, 1.104, 6.838], [3.967, 9.852, 11.714], [4.382, 6.175, 7.844], [0.307, 8.926, 5.846], [2.952, 1.602, 7.321], [10.046, 1.36, 13.209], [9.076, 8.433, 11.24], [8.157, 3.29, 13.044], [6.855, 5.489, 12.238], [5.263, 8.869, 7.489], [9.824, 3.041, 11.024], [9.461, 9.95, 11.645], [6.665, 4.502, 8.637], [3.844, 8.291, 11.274], [1.778, 2.924, 9.07], [0.81, 10.486, 5.95], [0.172, -0.004, 12.564], [8.231, 9.89, 6.083], [1.053, 7.747, 12.686], [6.51, 6.908, 11.538], [2.86, 4.397, 12.523], [1.472, 0.465, 11.748], [0.596, 0.721, 8.336], [6.849, 3.856, 12.25], [7.481, 3.654, 16.911], [3.448, 6.298, 5.475], [4.139, 8.991, 5.185], [7.634, 8.035, 11.854], [3.011, 0.584, 11.305], [6.836, 3.103, 10.781], [2.056, 1.378, 8.654], [2.363, 7.859, 11.742], [9.213, 8.287, 9.656], [0.744, 9.195, 13.439], [6.544, 6.724, 9.922], [5.384, 3.513, 12.889], [10.075, 4.468, 10.245], [3.602, 1.955, 11.856], [1.498, 8.148, 5.055], [10.365, 4.466, 8.643], [9.694, 2.858, 12.654], [6.758, 9.815, 5.425], [2.825, 8.132, 7.266], [5.807, 3.469, 9.561], [8.307, 6.558, 7.936], [2.994, 7.885, 5.658], [3.956, 8.098, 9.678], [2.944, 0.562, 9.69], [4.058, 3.494, 11.929], [8.932, 0.849, 6.475], [10.199, 7.472, 11.864], [9.318, 9.075, 5.157], [3.603, 5.219, 6.736], [0.397, 2.699, 6.728], [4.455, 2.186, 7.123], [5.073, 0.924, 6.286], [4.504, 4.01, 10.421], [0.794, 5.15, 11.076], [5.297, 2.321, 8.522], [10.45, 8.149, 7.265], [1.056, 3.74, 7.836], [5.04, 7.441, 11.964], [9.045, 8.014, 8.094], [8.076, 9.159, 7.516], [2.945, 5.588, 27.41], [2.354, 8.41, 19.664], [9.941, 5.588, 27.407], [2.8, 8.648, 21.968], [3.567, 3.649, 19.605], [4.795, 5.922, 23.416], [2.858, 6.309, 18.888], [1.184, 0.667, 23.348], [9.934, 2.778, 27.466], [2.94, 0.337, 27.416], [1.192, 1.629, 27.044], [1.196, 0.376, 25.461], [4.668, 5.488, 19.622], [9.948, 9.467, 25.947], [9.946, 0.339, 27.418], [1.191, 3.102, 25.658], [4.693, 6.877, 27.042], [1.141, 7.354, 21.852], [9.769, 7.049, 23.444], [6.442, 8.027, 27.47], [9.972, 8.61, 22.084], [6.438, 0.337, 27.403], [9.927, 3.236, 22.204], [8.201, 0.37, 25.46], [2.944, 4.215, 25.939], [9.968, 4.511, 23.805], [6.49, 0.699, 19.82], [2.98, 4.479, 23.759], [8.109, 0.543, 23.235], [6.46, 9.826, 23.863], [9.938, 4.213, 25.941], [8.179, 5.624, 25.46], [1.178, 5.972, 23.289], [4.748, 0.315, 23.328], [3.093, 1.729, 23.362], [6.436, 4.217, 25.943], [2.945, 2.78, 27.467], [4.381, 9.813, 21.694], [2.943, 8.03, 27.468], [6.202, 1.731, 23.118], [3.152, 7.042, 23.276], [1.13, 9.879, 21.8], [8.197, 8.348, 25.658], [4.812, 4.839, 21.662], [6.438, 5.585, 27.421], [10.001, 9.725, 23.826], [4.681, 0.368, 25.455], [8.223, 5.621, 19.32], [6.444, 9.459, 25.939], [6.436, 2.778, 27.467], [10.284, 5.973, 19.723], [4.694, 8.344, 25.65], [4.476, 2.246, 21.057], [4.688, 1.628, 27.036], [6.606, 3.308, 21.988], [4.69, 3.092, 25.642], [6.423, 4.386, 23.767], [8.192, 6.877, 27.044], [1.196, 8.348, 25.648], [1.197, 5.625, 25.455], [8.185, 3.098, 25.648], [2.788, 3.27, 22.141], [1.196, 6.881, 27.038], [2.945, 9.466, 25.941], [4.697, 5.621, 25.459], [8.114, 5.924, 23.391], [8.23, 2.138, 21.784], [3.822, 0.516, 18.014], [8.188, 1.631, 27.038], [9.948, 8.027, 27.47], [9.945, 3.075, 19.768], [1.203, 4.576, 21.864], [9.179, 6.354, 20.024], [0.858, 10.839, 16.316], [0.972, 5.423, 16.367], [2.958, 7.338, 19.634], [3.806, 10.028, 17.392], [4.574, 3.412, 16.263], [1.202, 2.544, 18.347], [6.868, 6.188, 19.308], [8.775, 7.218, 20.872], [9.46, 10.161, 18.64], [1.58, 11.398, 15.606], [8.457, 9.85, 21.759], [2.029, 4.976, 16.205], [5.282, 6.363, 17.863], [2.32, 1.438, 14.892], [6.088, 8.992, 19.216], [9.916, 1.754, 23.585], [6.561, 6.523, 17.905], [7.394, 6.811, 17.131], [5.774, 3.473, 19.734], [8.2, 4.611, 21.873], [3.79, 9.055, 16.762], [1.163, 2.122, 21.811], [10.408, 5.855, 16.524], [5.582, 1.422, 15.618], [9.571, 2.931, 16.189], [6.284, 10.089, 19.549], [4.61, 3.032, 20.07], [2.852, 9.695, 23.802], [5.078, 2.422, 15.932], [8.526, 3.299, 16.545], [9.995, 9.352, 19.211], [0.304, 3.867, 13.304], [10.841, 2.815, 19.061], [6.439, 6.949, 23.195], [3.936, 7.17, 20.59]]}, "run_times": ["melt and quench of 2 cells with the learned potential PET-MAD, 64 runs (180 atoms): 2,877 to 6,051 s each on 4 vCPUs (AMD EPYC, Intel Xeon).", "r²SCAN relaxation, 117 runs (180 atoms): 285 to 1,718 s each on 16 vCPUs (AMD EPYC, Intel Xeon).", "HSE06 single point, 3 runs (180 atoms): 545 to 676 s each on 16 vCPUs (AMD EPYC).", "r²SCAN relaxation, 4 runs (180 atoms): 902 to 1,943 s each on 16 vCPUs (AMD EPYC, Intel Xeon)."]}